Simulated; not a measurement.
{"formula": "Bi3OsO7", "space_group": "P2_1", "property": "orbital make-up of the electronic states", "method": {"name": "r²SCAN, with Löwdin's projections of the states", "program": "our DFT code", "known_error": "In our tests on 61 crystals, our DFT code and VASP agreed within 0.05 eV on a centre and 1 point on a share nine times in ten, but another choice of orbitals often changes a share by 10 to 60% of itself, and typically moves a centre by 0.1 eV, or by 0.3 for an early metal's d and 0.7 for a metal's p."}, "notes": ["Our DFT code projects the states on free atoms' orbitals, made orthogonal by Löwdin's method, and our own script averages over energy, so counts and shares are approximate.", "A shell's centre is the mean energy of the middle 80% of its filled states, over all its element's atoms, and its marks are the means around their 10% and 90% points. Its count includes its share of the bonds, so a formally empty shell has one too.", "What a shell has below the lowest energy that is counted, as in the 2s bands of N, O and F, is left out, so its count can be short.", "Energies are from the valence-band top, and states are counted down to −12 eV, or −17 for Bi 6s. A shell may have gaps between its marks, so its centre is a mean and needn't be a level. Weight in a distant band can pull a mark far out, and the centre too.", "The shares of the highest filled and the lowest empty state are means over any states that are degenerate with them. Those within 0.3 eV can differ, since a flatter band nearby can outweigh that state.", "The rest of the states lies in shells that aren't named, such as most elements' outer s, or in no orbital, as between the atoms. Most metals' empty p shells aren't projected on, so their neighbours' counts and shares take in part of that weight.", "These states are calculated without spin–orbit coupling, which would split Bi 6p and Os 5d.", "The remaining notes are on the crystal's structure and ground state.", "With spin–orbit coupling a gap in r²SCAN is usually too narrow, so it needn't be nearer the real one than the gap without.", "The magnetic orders were compared without spin–orbit coupling, which is strong on Os, and can change which is lowest.", "r²SCAN can choose the wrong magnetic order, or give one to a crystal that really has none."], "caution": "The crystal's structure or ground state is in some doubt; see the notes after the results.", "structure": {"cell": {"a": 6.648, "b": 7.535, "c": 6.67, "beta": 107.87}, "sites": [["Bi", "2a", 0.0006, 0, 0.0201], ["Bi", "2a", 0.4644, 0.2436, 0.9533], ["Bi", "2a", 0.4797, 0.9945, 0.4927], ["Os", "2a", 0.0014, 0.7418, 0.5011], ["O", "2a", 0.0208, 0.7795, 0.7937], ["O", "2a", 0.0469, 0.9918, 0.4538], ["O", "2a", 0.0673, 0.2064, 0.8087], ["O", "2a", 0.3049, 0.7077, 0.5677], ["O", "2a", 0.315, 0.2759, 0.5841], ["O", "2a", 0.3599, 0.9789, 0.1298], ["O", "2a", 0.3628, 0.5359, 0.1473]], "relaxed_in": "r²SCAN", "starting_structure": "a calculated one from the Alexandria database"}, "values": {"filled_shells": {"Bi 6s": {"electrons_per_atom": 1.8, "centre_eV": -9.32, "lower_mark_eV": -11.2, "upper_mark_eV": -1.8}, "Bi 6p": {"electrons_per_atom": 1.3, "centre_eV": -4.91, "lower_mark_eV": -6.9, "upper_mark_eV": -2.3}, "Os 5d": {"electrons_per_atom": 5.3, "centre_eV": -4.45, "lower_mark_eV": -7.5, "upper_mark_eV": -0.5}, "O 2p": {"electrons_per_atom": 5.0, "centre_eV": -4.09, "lower_mark_eV": -7.3, "upper_mark_eV": -1.7}}, "shares_within_0.3_eV_of_the_valence_band_top_percent": {"O 2p": 50, "Os 5d": 37, "Bi 6s": 6, "Bi 6p": 4, "the rest": 2}, "shares_within_0.3_eV_of_the_conduction_band_bottom_percent": {"Os 5d": 64, "O 2p": 23, "Bi 6p": 10, "Bi 6s": 1, "the rest": 3}, "shares_of_the_highest_filled_state_percent": {"O 2p": 53, "Os 5d": 36, "Bi 6s": 7, "Bi 6p": 1, "the rest": 2}, "shares_of_the_lowest_empty_state_percent": {"Os 5d": 69, "O 2p": 18, "Bi 6p": 9, "the rest": 3}}, "ground_state": {"method": "r²SCAN", "program": "our DFT code", "energy_above_hull_meV_per_atom": 16, "magnetic_order": "antiferromagnetic"}, "notes_on_the_results": {"notes": ["The remaining notes are on the crystal's structure and ground state.", "The crystal's relaxation began in space group C222_1 with 22 atoms in the primitive cell, and didn't keep that symmetry.", "The ground state's band edges weren't searched for again with spin–orbit coupling, so its gap with that may be too wide.", "Without a U, the gap in r²SCAN of a compound with moments on an open d shell can be several times too narrow."]}, "run_times": {"this_property": ["Our DFT code, r²SCAN single point with density of states (44 atoms, 60 k-points, 360-point k-mesh for the density of states, spin-polarised): 26 min on 16 vCPUs (Intel Xeon)."]}}